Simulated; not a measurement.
{"formula": "RbLiRuCl6", "space_group": "P312", "property": "magnetic ground state among collinear orders", "method": {"name": "r²SCAN+rVV10", "program": "dft", "known_error": "On insulators without a U in our tests, it told rightly whether a magnet has a net moment or is an antiferromagnet in 124 of 135, missed measured ordered moments by 0.4 μB on average, and gave an order to 9 of 22 that really have none. Its competing phases and elements may have used any of our builds. Put on one zero, their energies agreed within 0.13 meV per atom in nine of ten, but about one magnetic run in fifty ended in another state."}, "notes": ["The moments are spins alone, and a site's is that within a sphere whose radius is about 0.4 of its atom's shortest bond. That holds only a third to three quarters of a 4d or 5d ion's spin.", "Without a U, the gap in r²SCAN+rVV10 of a compound with moments on an open d shell can be several times too narrow."], "caution": "Some of these results are doubtful; see the notes after them.", "values": {"magnetic_order": "ferromagnetic", "kind_of_order_is_decided_in_this_method": false, "net_moment_μB_per_formula_unit": 2.0, "magnetisation_T": 0.094, "site_moments_μB": {"Ru": 1.33, "Cl": 0.05}, "list_of_orders": [{"order": "spins opposed in none of the Ru–Ru pairs at 6.29 Å and all at 7.24 Å", "energy_meV_per_magnetic_atom": -0.2}, {"order": "spins opposed in none of the Ru–Ru pairs at 6.29 Å and half at 7.24 Å", "energy_meV_per_magnetic_atom": -0.1}, {"order": "parallel spins", "energy_meV_per_magnetic_atom": 0}, {"order": "spins opposed in 2/3 of the Ru–Ru pairs at 6.29 Å and all at 7.24 Å", "energy_meV_per_magnetic_atom": 2.8}]}, "structure": {"cell": {"a": 6.294, "c": 7.239}, "sites": [["Rb", "1a", 0, 0, 0], ["Li", "1d", "1/3", "2/3", 0.5], ["Ru", "1f", "2/3", "1/3", 0.5], ["Cl", "6l", 0.3763, 0.0202, 0.6871]], "relaxed_in": "r²SCAN+rVV10", "starting_structure": "a calculated one from the Alexandria database"}, "ground_state": {"method": "r²SCAN+rVV10", "program": "dft", "energy_above_hull_meV_per_atom": 63}, "notes_on_the_results": {"notes": ["By their coarse meshes of k-points, the list's energies can be several meV off.", "The magnetic order is undecided, since the lowest states are too close to rank with confidence. One of them has opposed spins and no net moment, and the values are for another.", "No state is clearly lower than this one, of those found from six collinear starts. The list's distances and energies, per Ru, are from rougher runs with fewer k-points, on the structure relaxed from parallel spins. With the full k-points, and relaxed only where that promised a gain, the best other state lies 0.2 meV per Ru lower. That is so slight that parallel spins are shown by convention. In the rougher runs, an opposed order at +2.8 meV per Ru has a gap in r²SCAN+rVV10 that is 0.05 eV wider than parallel spins'. The list leaves out further states, from +2.8 up.", "The ground state leaves out spin–orbit coupling, which is strong on Ru, and can change or remove the moments, and with them the order and any gap."]}}